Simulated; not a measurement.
{"film": "Rh", "face": "Rh(111)", "precursor": "Rh(EtCp)(CO)2", "co_reactants": ["CH3OH"], "abbreviations": {"EtCpH": "1-ethylcyclopentadiene, C7H10", "EtCp": "ethylcyclopentadienyl, C7H9"}, "about": "A calculated cycle of thermal atomic layer deposition (ALD), in growth on one face of the film itself, so it says nothing of nucleation on another material. Its values are calculated, and use a measurement only where they say so. The precursor and the process may never have been tried, and volatility wasn't calculated. * marks an adsorbed species, (g) a gas and (s) a solid. Formulas show which atoms are joined, and no multiple bonds.", "caveat": "In rev-vdW-DF2's tests of this slab with Cl, CO and an adatom, a finer k-mesh than the energies' moved an energy of adsorption by up to 0.01 eV (0.6%), a wider cell (where the site was the same) by 0.04 eV (2.1%), and more held layers by 0.06 eV (3.0%), where the percentages are of those energies' mean size. The clean slab has no moment in rev-vdW-DF2, but r²SCAN+rVV10 has a magnetic state that is 3 meV an atom lower, which isn't used.", "series": ["Thermal ALD on Rh(111) with CH3OH, in which the metal's precursor changes", "Thermal ALD on Rh(111) from Rh(EtCp)(CO)2, in which the co-reactant changes", "Thermal ALD from Rh(EtCp)(CO)2 and CH3OH, in which the film or its face changes"], "conditions": "Rh(EtCp)(CO)2 at 10 Pa for 2 s, then CH3OH at 100 Pa for 10 s, each followed by 5 s in vacuum.", "method": {"slab": "The slab was cut from the crystal at rev-vdW-DF2's lattice (a = 3.811 Å), and is 6.6 Å thick, with its lowest 50% of atoms held.", "dft": "Plane-wave PAW DFT in our DFT code. Each adsorbed fragment and each step was calculated alone on a slab about 11 to 14 Å wide. Learned potentials proposed poses and paths, and rev-vdW-DF2 gave the structures and the adsorbates' harmonic vibrations. r²SCAN+rVV10, optB88-vdW and RPBE are single points on those. optB88-vdW is close kin to rev-vdW-DF2, so their agreement shows little. RPBE has no dispersion, and can leave a molecule unbound on those structures, which acts as a false barrier to its landing, so its kinetics means little for bulky precursors.", "network": "The steps were listed by rule: the loss of each ligand, the scissions of small fragments, chosen transfers of H and of ligands, and the ways to volatile products. A step outside that list may be faster. A metal complex or silane that any of our cycles doses is taken only in the pose in which it lands, even where a step makes it on the face. Some have a form that is lower by 0.2 to about 2 eV, so such a step can be far too slow. A larger ligand breaks down only by the one or two routes that a rough search with the learned potential PET-MAD found easiest, and takes H in one order. That choice matters: for one Ru precursor, adding other cycles' carbon fragments cut the growth 7 to 600 times, and the precursor's own deposition thousands of times.", "rates": "Harmonic transition-state theory, on the adsorbates' own modes less a saddle's lowest, with those under 50 cm⁻¹ raised to that, and ideal gases with their full entropy. There's no tunnelling, and equivalent paths count once. Diffusion and a molecule's landing in its adsorbed state are assumed to have no barrier. An atom joins or leaves a solid, with no barrier, as a bare adatom. On a flat face a lone one usually lies well above the solid, so the last ligand may leave more easily at a real step or island. A metal atom can also do so with one of the face's O, as at a kink, and in a further run with one halogen. Either can give etching, which may or may not be real. Where DFT's layers of a compound film's own elements, or of Al or Zn, gather into islands, atoms also pass straight between those and the solids, which can speed etching as well as growth, though a step's values are a lone adatom's. Other atoms first have to leave theirs.", "simulation": "Our own mean-field rate equations, with 15 sites a nm² and nothing fitted to measurements, ran from the clean face for up to 100 cycles. Residues can go on building up for thousands, so even a growth that isn't marked as still changing may later fall, or stop. By-products never return, one with a metal, Si or B but no C or H leaves no faster than its vapour pressure in that functional allows (where it isn't also a reactant, and the calculated solids and 100 Pa of O2 can make it up; RPBE's is often many powers of ten above the others', and can give false etching), and the face keeps its structure. In a cycle, residues stay on top and block the face, and a solid that their chemical potentials favour is only noted. The precursor was also run by itself, on the steps that all its cycles on this face share, and once more with its metal's carbides, nitrides, oxides and phosphides free to grow and one atomic layer of the film within reach. Any carbon of its own can also become graphite, with no barrier, in a third such run, and in no other. In those three its own O, and its N except on a nitride, are crowded as its other fragments are. No other solid has a surface of its own, so the model can miss the growth of an oxide that ends a real window. The cycles ended sooner only where they repeated exactly, or were very slow to integrate. Any others are marked as still changing if their deposit varied by over 5% plus 0.005 atoms a nm² in the last 30, unless they swing. A swing's mean can depend on the time steps. Bare foreign adatoms that are under 1e-20 a site name no solid, unless the face also holds islands of them, or bare carbon chains.", "crowding": "A fragment's binding weakens as in DFT's layers of it, or of one with the same two or more atoms other than H, and steeply beyond the densest, which a small cell can make too sharp for a large ligand. Any other, and NH3, is raised by the layer's spreading pressure times its van der Waals footprint, and if it's volatile by at most its binding. Any attraction in DFT's layers is left out, unless single atoms gather into islands. A gas with a calculated vapour pressure counts as volatile above 1e-4 Pa, a sharp switch that can itself start or stop the growth. Only this cycle's own layers lend their curves, so another cycle on this face may crowd the same fragment differently. A molecule that may lie on top of the layer takes almost no room, so one that evaporates slowly can pile up past a layer. A metal complex's saddle is raised as its reactants are, and any other by the mean of its two sides. There are no hydrogen bonds between unlike species, so NH3 and H2O are hindered too much. In 5678 of our rev-vdW-DF2 calculations of a fragment or a saddle in a layer of another, made after this rule was chosen, the mean rise was 0.52 eV, and 0.80 eV by this rule, whose mean error was 0.50 eV (77% of the rises' mean size). 40% of those layers were of O, CO, Cl or F, and 75% on pure metals. A full layer can jam, since a step's products need their whole size in it, which can give a false lack of growth. Growth can be very sensitive to those sizes: making one residue 7% smaller cut one cycle's a hundredfold, and giving fragments that differ only in H their own sizes, in place of one, moved some onsets by over 200 K, in several functionals alike. The model also assumes that H crowds only H, that bare metal atoms crowd only each other, that a co-reactant's own O, N, halogen, Si, B, Al or Zn species crowd only each other (but for O beside a halide or oxide precursor), and that all the rest crowd each other. In DFT's layers those groups do crowd each other. The assumption stands in for a real layer's defects and for reactions on top of it, so the groups' amounts can add up to more than a real face holds. One further run has a single group. Where a layer was calculated in two cells, and its lone fragment binds more strongly in the wider one than in the narrower, that gain counts as part of the crowding here, also for the fragments that take its curve, and so isn't in the printed steps."}, "checks_against_measurements": ["This model missed our pass mark against published processes (70% of each outcome right, and temperatures within 50 K, better than guessing their median and 75% in order). So did an earlier version, whose cases guided its changes. It ran at its own doses, on flat faces, and is fitted to no case, but wasn't built blind to any. Growth counted, self-limited or not, at any temperature that the paper tried, unless one foreign solid stayed favoured. The figures are rev-vdW-DF2's. Its new cases are too few for a pass. Of 6 processes that grew the metal, it grew it in 3, but all of those are just old cases with one more dose. In 6 that grew an oxide or a nitride, it grew no metal, but nothing else either. For 7 precursors, its temperatures of decomposition were a mean 219 K from the published ones (42% of the absolute temperature; +162 K with its sign), or 120 K (23%; +40 K) if their carbon can become graphite, against 85 K for guessing their median. Many of the published ones are only upper bounds, and one is disputed. On the old cases, which are no test of the changes, it grew the metal in 19 of the 24 that did (RPBE in 4, and rev-vdW-DF2 in 2 if every adsorbate crowds every other), and wrongly in 3 of the 11 that didn't. It was off by 78 K (16%; +58 K) in 18 lowest reported temperatures of growth, against 47 K for guessing, and by 267 K (50%; +255 K) in 8 of decomposition, or 126 K (24%; +37 K) with graphite, against 86 K. Temperatures outside 50 to 650 °C count as those ends, and without graphite 9 of the 15 precursors didn't decompose below 650 °C. Most of the processes that grew the metal burn the ligands of Ru, Rh or Ir, and none confirms the model's growth from a chloride, or of a silicide or an aluminide.", "Against the tabulated enthalpies of 26 whole reactions of 12 precursors (halides, carbonyls and RuO₄), for each molecule of precursor, the mean absolute error was 1.57 eV (47% of the mean size) in rev-vdW-DF2, 1.59 (47%) in r²SCAN+rVV10, 1.94 (57%) in optB88-vdW and 1.76 (52%) in RPBE. Every one was too far uphill in every method, so the methods' spread doesn't show this error. VASP repeated three of them in all but RPBE, and was a further 0.05 to 0.36 eV uphill (2% to 13% of the error). In rev-vdW-DF2, 93 differences between them of over 0.3 eV (5.1 on average) were 15% off, and 95% had the right sign. So rev-vdW-DF2 missed our pass mark (0.5 eV and 15%). For 3 that burn two precursors' ligands, the mean absolute error was 5.53 eV (8.9% of the mean size) in rev-vdW-DF2, 4.46 (7.1%) in r²SCAN+rVV10, 5.67 (9.1%) in optB88-vdW and 4.88 (7.8%) in RPBE. So rev-vdW-DF2 missed our pass mark (the same).", "Against 15 barriers of small molecules on Ru, Rh, Ir and NiAl, derived from measurements (three are those of functionals that match molecular beams, one of them RPBE), the mean absolute error was 0.41 eV (46% of the mean size) in rev-vdW-DF2, 0.50 (55%) in r²SCAN+rVV10, 0.35 (39%) in optB88-vdW and 0.16 (18%) in RPBE. On average rev-vdW-DF2 put the 7 from the gas 0.56 eV (77%) too low, the 5 splittings on the surface 0.29 eV (31%) too low and the 3 recombinations 0.28 eV (22%) too high. In rev-vdW-DF2, 29 differences between them of over 0.2 eV (0.87 on average) were 58% off, and 86% had the right sign. So rev-vdW-DF2 missed our pass mark (0.2 eV and 25%, with differences under 50% off and 85% right in sign). RPBE met it. Trends between faces are barely tested. No measured case had a halogen, a precursor or a large ligand, or was on Mo or a silicide.", "Against 9 binding energies of H, O and small molecules on Ru, Rh and Ir, derived from measurements, the mean absolute error was 0.33 eV (29% of the mean size) in rev-vdW-DF2, 0.49 (43%) in r²SCAN+rVV10, 0.33 (29%) in optB88-vdW and 0.29 (25%) in RPBE. In rev-vdW-DF2, all of them were too strong. RPBE's error is mostly that of NH₃ and two alkanes, which it binds too weakly or not at all. In rev-vdW-DF2, 7 differences between them of over 0.2 eV (0.61 on average) were 25% off, and 100% had the right sign. So rev-vdW-DF2 missed our pass mark (0.2 eV and 25%, with differences under 50% off and 85% right in sign). Trends between faces are barely tested. No measured case had a halogen, a precursor or a large ligand, or was on Mo or a compound."], "this_network": {"fragments": 78, "steps": {"with a saddle": 107, "with an estimated top": 1}, "layers": 11}, "how_steps_are_given": "Each functional's list is the reaction energy and the barrier (electronic, in eV), and log10 of the rate constant per second at 200, 300 and 400 °C. All are for the bare face, and count from reactants that lie apart, so crowding changes them. A rate is the constant times each reactant's coverage, and a landing's is for one site at its dose's pressure. The bonds and the prefactor are rev-vdW-DF2's, and the prefactor goes with the electronic barrier at 300 °C. The lists of fastest steps rank only scissions, chosen transfers and desorption, and not additions or most other reverse steps, which may be faster.", "cycle": {"simulation": "rev-vdW-DF2's at 400 °C", "outcome": "no growth of Rh, with solid C favoured", "route": "A closed route for one unit of film, which doesn't run at any useful rate. It's pieced together from the commonest steps in any of that simulation's cycles, with a preference for taking up a co-reactant and for ordinary by-products. It builds more of a large ligand than it takes up, by running that ligand's breakdown backwards. That is unlikely to be real, as the listed steps can make few other large molecules.", "net": {"reaction": "Rh(EtCp)(CO)2(g) + 2 CH3OH(g) → Rh(s) + EtCpH(g) + 1/20 cyclo[C(CHCH3)CHCHCHCH](g) + 2 CO2(g) + 33/20 CH4(g)", "electronic energy, and free energy at 200, 300 and 400 °C with each gas at 1 bar, in eV": {"rev-vdW-DF2": [-2.1, -3.06, -3.23, -3.4], "r²SCAN+rVV10": [-2.11, -3.07, -3.24, -3.41], "optB88-vdW": [-2.11, -3.07, -3.24, -3.41], "RPBE": [-2.21, -3.17, -3.35, -3.52]}, "agreement": "The functionals agree on the sign at 300 °C, where they differ by up to 0.12 eV, or 4% of its mean size.", "by_other_methods": {"about": "Enthalpy at 298 K, partly from measurement. The gases and the solid's free atoms are in each method, in Gaussians, with rev-vdW-DF2's vibrations. The atoms condense by their elements' measured enthalpies of sublimation (CRC Handbook, 2000), and a compound forms from its elements in rev-vdW-DF2. It has no spin–orbit coupling, whose lowering of a heavy atom would put deposition further downhill. No rate or simulation uses it. Against the tabulated enthalpies of 12 reductions of gaseous halides and oxides by H₂, the mean absolute error was 0.46 eV (20% of the mean size) in ωB97M-V, 0.55 (23%) in ωB97M(2) and 0.35 (15%) in CCSD(T). So ωB97M-V missed our pass mark (0.5 eV and 15%). On the 26 reactions by which the slabs' methods were checked, the mean absolute error was 0.72 eV (21% of the mean size) in ωB97M-V, 0.85 (25%) in ωB97M(2) and 0.32 (9.4%) in CCSD(T). On the 3 that burn ligands, the mean absolute error was 1.68 eV (2.7% of the mean size) in ωB97M-V, 1.68 (2.7%) in ωB97M(2) and 0.32 (2.1%) in CCSD(T) (on the 1 that gave a value). No scored case had Rh or Ir.", "enthalpy_at_25_°C_eV": {"CCSD(T)": -1.98, "ωB97M-V": -2.53, "ωB97M(2)": -1.84}}}, "doses": [{"dose": "Rh(EtCp)(CO)2", "sum": "Rh(EtCp)(CO)2(g) + 1/20 CCHCHC(C)CHC* + 0.825 CHCCHCHC* + 31/5 H* + 2 O* → Rh(s) + EtCpH(g) + 1/20 cyclo[C(CHCH3)CHCHCHCH](g) + 2 CO2(g) + 0.825 CCHC* + 33/20 CH4(g)", "steps": [{"step": "Rh(EtCp)(CO)2(g) → Rh(EtCp)(CO)2*", "rev-vdW-DF2": [-3.37, 0.0, 3.7, 3.7, 3.6], "r²SCAN+rVV10": [-3.89, 0.0, 3.7, 3.7, 3.6], "optB88-vdW": [-3.41, 0.0, 3.7, 3.7, 3.6], "RPBE": [-1.35, 0.0, 3.7, 3.7, 3.6]}, {"step": "Rh(EtCp)(CO)2* → Rh(EtCp)(CO)* + CO*", "rev-vdW-DF2": [-0.55, 0.04, 12.6, 12.6, 12.7], "r²SCAN+rVV10": [-0.57, 0.02, 12.8, 12.8, 12.8], "optB88-vdW": [-0.49, 0.04, 12.6, 12.6, 12.7], "RPBE": [-0.53, 0.1, 11.9, 12.1, 12.2], "bonds_at_the_saddle": "Rh–C 2.46 Å", "log10_prefactor": 13.0}, {"step": "Rh(EtCp)(CO)* → Rh(EtCp)* + CO*", "rev-vdW-DF2": [-0.06, 0.11, 11.5, 11.7, 11.9], "r²SCAN+rVV10": [-0.08, 0.08, 11.8, 12.0, 12.1], "optB88-vdW": [-0.01, 0.1, 11.6, 11.8, 12.0], "RPBE": [-0.15, 0.06, 12.0, 12.1, 12.2], "bonds_at_the_saddle": "Rh–C 2.71 Å", "log10_prefactor": 12.7}, {"step": "CHCCHCHC* → CCHCHC* + CH*", "times": "0.825", "rev-vdW-DF2": [-0.42, 0.83, 4.2, 5.6, 6.7], "r²SCAN+rVV10": [-0.61, 0.8, 4.5, 5.9, 6.9], "optB88-vdW": [-0.27, 0.89, 3.6, 5.1, 6.3], "RPBE": [-0.22, 0.88, 3.6, 5.2, 6.3], "bonds_at_the_saddle": "C–C 2.35 Å", "log10_prefactor": 13.0}, {"step": "CCHCHC* → CHCHC* + C*", "times": "0.825", "rev-vdW-DF2": [0.54, 1.53, -2.7, 0.0, 2.0], "r²SCAN+rVV10": [0.39, 1.54, -2.8, 0.0, 1.9], "optB88-vdW": [0.56, 1.56, -3.1, -0.3, 1.7], "RPBE": [0.59, 1.58, -3.3, -0.4, 1.6], "bonds_at_the_saddle": "C–C 2.08 Å", "log10_prefactor": 13.5}, {"step": "CHCHC* → CCHC* + H*", "times": "0.825", "rev-vdW-DF2": [0.23, 0.75, 6.4, 7.6, 8.4], "r²SCAN+rVV10": [0.19, 0.75, 6.4, 7.6, 8.4], "optB88-vdW": [0.32, 0.84, 5.5, 6.8, 7.8], "RPBE": [0.29, 0.81, 5.8, 7.1, 8.0], "bonds_at_the_saddle": "C–H 1.63 Å", "log10_prefactor": 14.2}, {"step": "Rh(EtCp)* + H* → Rh* + EtCpH*", "note": "Its top is the highest of several saddles.", "rev-vdW-DF2": [0.78, -0.8, 1.6, 3.3], "r²SCAN+rVV10": [0.81, 1.43, -1.4, 1.1, 2.9], "optB88-vdW": [0.78, 1.46, -1.8, 0.8, 2.7], "RPBE": [1.41, 1.76, -4.9, -1.8, 0.4], "bonds_at_the_saddle": "Rh–C 2.04 Å, C–H 1.60 Å", "log10_prefactor": 13.7}, {"step": "EtCpH* → EtCpH(g)", "rev-vdW-DF2": [2.43, 2.43, -7.0, -2.5, 0.7], "r²SCAN+rVV10": [2.85, 2.85, -11.5, -6.2, -2.5], "optB88-vdW": [2.36, 2.36, -6.2, -1.8, 1.2], "RPBE": [0.5, 0.5, 13.0, 13.1, 13.1], "log10_prefactor": 18.9}, {"step": "CCHCHC(C)CHC* + H* → CCHCHC(CH)CHC*", "times": "1/20", "rev-vdW-DF2": [0.15, 0.57, 7.1, 8.2, 9.0], "r²SCAN+rVV10": [0.17, 0.61, 6.7, 7.8, 8.6], "optB88-vdW": [0.15, 0.58, 7.1, 8.2, 8.9], "RPBE": [0.29, 0.59, 6.9, 8.1, 8.8], "bonds_at_the_saddle": "C–H 1.59 Å", "log10_prefactor": 13.2}, {"step": "CCHCHC(CH)CHC* + H* → CHCHCHC(CH)CHC*", "times": "1/20", "rev-vdW-DF2": [0.14, 0.58, 7.1, 8.2, 9.0], "r²SCAN+rVV10": [0.21, 0.62, 6.6, 7.8, 8.6], "optB88-vdW": [0.07, 0.58, 7.1, 8.2, 8.9], "RPBE": [0.1, 0.58, 7.0, 8.1, 8.9], "bonds_at_the_saddle": "C–H 1.59 Å", "log10_prefactor": 13.3}, {"step": "CHCHCHC(CH)CHC* → cyclo[C(CHC)CHCHCHCH]*", "times": "1/20", "rev-vdW-DF2": [-0.55, 0.62, 6.4, 7.6, 8.4], "r²SCAN+rVV10": [-0.51, 0.68, 5.7, 7.0, 7.9], "optB88-vdW": [-0.66, 0.6, 6.6, 7.7, 8.5], "RPBE": [-0.67, 0.59, 6.7, 7.8, 8.6], "bonds_at_the_saddle": "C–C 1.99 Å", "log10_prefactor": 13.0}, {"step": "cyclo[C(CHC)CHCHCHCH]* + H* → cyclo[C(CHCH)CHCHCHCH]*", "times": "1/20", "rev-vdW-DF2": [0.0, 0.55, 7.2, 8.3, 9.0], "r²SCAN+rVV10": [0.05, 0.61, 6.6, 7.8, 8.6], "optB88-vdW": [-0.05, 0.56, 7.1, 8.2, 8.9], "RPBE": [-0.02, 0.57, 7.0, 8.1, 8.9], "bonds_at_the_saddle": "C–H 1.59 Å", "log10_prefactor": 13.1}, {"step": "cyclo[C(CHCH)CHCHCHCH]* + H* → cyclo[C(CHCH2)CHCHCHCH]*", "times": "1/20", "rev-vdW-DF2": [0.0, 0.54, 7.2, 8.3, 9.0], "r²SCAN+rVV10": [0.07, 0.58, 6.7, 7.9, 8.7], "optB88-vdW": [-0.11, 0.54, 7.2, 8.3, 9.0], "RPBE": [-0.12, 0.54, 7.2, 8.2, 9.0], "bonds_at_the_saddle": "C–H 1.61 Å", "log10_prefactor": 13.0}, {"step": "cyclo[C(CHCH2)CHCHCHCH]* + H* → cyclo[C(CHCH3)CHCHCHCH]*", "times": "1/20", "rev-vdW-DF2": [0.15, 0.75, 5.1, 6.5, 7.5], "r²SCAN+rVV10": [0.24, 0.81, 4.4, 5.9, 7.0], "optB88-vdW": [0.04, 0.75, 5.0, 6.4, 7.4], "RPBE": [-0.04, 0.7, 5.5, 6.9, 7.8], "bonds_at_the_saddle": "C–H 1.34 Å", "log10_prefactor": 13.1}, {"step": "cyclo[C(CHCH3)CHCHCHCH]* → cyclo[C(CHCH3)CHCHCHCH](g)", "times": "1/20", "rev-vdW-DF2": [3.64, 3.64, -19.2, -12.5, -7.9], "r²SCAN+rVV10": [4.16, 4.16, -24.9, -17.2, -11.8], "optB88-vdW": [3.5, 3.5, -17.7, -11.3, -6.8], "RPBE": [1.64, 1.64, 2.0, 5.0, 7.1], "log10_prefactor": 19.4}, {"step": "CO* + O* → CO2*", "times": "2", "rev-vdW-DF2": [0.95, 1.43, -2.1, 0.6, 2.5], "r²SCAN+rVV10": [1.12, 1.54, -3.2, -0.3, 1.7], "optB88-vdW": [0.86, 1.39, -1.6, 1.0, 2.9], "RPBE": [0.38, 1.36, -1.2, 1.3, 3.1], "bonds_at_the_saddle": "O–C 1.78 Å", "log10_prefactor": 13.2}, {"step": "CO2* → CO2(g)", "times": "2", "rev-vdW-DF2": [0.17, 0.17, 12.3, 12.4, 12.5], "r²SCAN+rVV10": [0.27, 0.27, 11.3, 11.6, 11.8], "optB88-vdW": [0.23, 0.23, 11.7, 11.9, 12.1], "RPBE": [-0.11, 0.0, 13.0, 13.1, 13.1], "log10_prefactor": 14.0}, {"step": "C* + H* → CH*", "times": "0.825", "rev-vdW-DF2": [-0.28, 0.74, 5.5, 6.9, 7.8], "r²SCAN+rVV10": [-0.17, 0.82, 4.7, 6.2, 7.3], "optB88-vdW": [-0.35, 0.74, 5.5, 6.9, 7.9], "RPBE": [-0.37, 0.73, 5.6, 7.0, 8.0], "bonds_at_the_saddle": "C–H 1.61 Å", "log10_prefactor": 13.4}, {"step": "CH* + H* → CH2*", "times": "33/20", "rev-vdW-DF2": [0.59, 0.64, 6.3, 7.5, 8.4], "r²SCAN+rVV10": [0.65, 0.69, 5.7, 7.1, 8.0], "optB88-vdW": [0.56, 0.64, 6.3, 7.6, 8.4], "RPBE": [0.55, 0.62, 6.6, 7.8, 8.6], "bonds_at_the_saddle": "C–H 1.44 Å", "log10_prefactor": 13.2}, {"step": "CH2* + H* → CH3*", "times": "33/20", "rev-vdW-DF2": [0.18, 0.59, 6.7, 7.9, 8.7], "r²SCAN+rVV10": [0.23, 0.64, 6.1, 7.4, 8.3], "optB88-vdW": [0.12, 0.58, 6.8, 7.9, 8.8], "RPBE": [0.14, 0.58, 6.8, 7.9, 8.8], "bonds_at_the_saddle": "C–H 1.58 Å", "log10_prefactor": 13.1}, {"step": "CH3* + H* → CH4*", "times": "33/20", "rev-vdW-DF2": [0.05, 0.67, 6.7, 8.0, 9.0], "r²SCAN+rVV10": [0.22, 0.79, 5.3, 6.9, 8.1], "optB88-vdW": [-0.15, 0.57, 7.7, 8.9, 9.8], "RPBE": [-0.47, 0.44, 9.0, 10.0, 10.7], "bonds_at_the_saddle": "C–H 1.55 Å", "log10_prefactor": 13.9}, {"step": "CH4* → CH4(g)", "times": "33/20", "rev-vdW-DF2": [0.14, 0.14, 11.2, 11.3, 11.3], "r²SCAN+rVV10": [0.21, 0.21, 10.6, 10.8, 10.9], "optB88-vdW": [0.19, 0.19, 10.8, 10.9, 11.0], "RPBE": [-0.11, 0.0, 13.0, 13.1, 13.1], "log10_prefactor": 12.6}, {"step": "Rh* → Rh(s)", "reaction_energy_eV": {"rev-vdW-DF2": -1.55, "r²SCAN+rVV10": -1.62, "optB88-vdW": -1.47, "RPBE": -1.36}}]}, {"dose": "CH3OH", "sum": "2 CH3OH(g) + 0.825 CCHC* → 1/20 CCHCHC(C)CHC* + 0.825 CHCCHCHC* + 31/5 H* + 2 O*", "steps": [{"step": "CH3OH(g) → CH3OH*", "times": "2", "rev-vdW-DF2": [-0.66, 0.0, 5.2, 5.1, 5.1], "r²SCAN+rVV10": [-0.82, 0.0, 5.2, 5.1, 5.1], "optB88-vdW": [-0.7, 0.0, 5.2, 5.1, 5.1], "RPBE": [-0.03, 0.0, 1.8, 2.0, 2.2]}, {"step": "CH3OH* → CH2OH* + H*", "times": "2", "rev-vdW-DF2": [-0.13, 0.68, 6.4, 7.4, 8.1], "r²SCAN+rVV10": [-0.22, 0.65, 6.8, 7.7, 8.4], "optB88-vdW": [-0.04, 0.79, 5.2, 6.4, 7.3], "RPBE": [0.12, 0.89, 4.1, 5.5, 6.5], "bonds_at_the_saddle": "C–H 1.47 Å", "log10_prefactor": 13.4}, {"step": "CH2OH* → CH2* + OH*", "times": "2", "rev-vdW-DF2": [-0.26, 0.94, 3.9, 5.5, 6.7], "r²SCAN+rVV10": [-0.44, 0.93, 4.0, 5.6, 6.8], "optB88-vdW": [-0.17, 0.92, 4.1, 5.7, 6.8], "RPBE": [-0.03, 1.05, 2.8, 4.6, 5.9], "bonds_at_the_saddle": "C–O 2.08 Å", "log10_prefactor": 13.8}, {"step": "CH2* → CH* + H*", "times": "2", "rev-vdW-DF2": [-0.59, 0.05, 12.9, 13.0, 13.0], "r²SCAN+rVV10": [-0.65, 0.04, 13.0, 13.1, 13.1], "optB88-vdW": [-0.56, 0.08, 12.6, 12.7, 12.7], "RPBE": [-0.55, 0.07, 12.7, 12.8, 12.8], "bonds_at_the_saddle": "C–H 1.44 Å", "log10_prefactor": 13.4}, {"step": "CH* → C* + H*", "times": "1.075", "rev-vdW-DF2": [0.28, 1.03, 3.5, 5.2, 6.4], "r²SCAN+rVV10": [0.17, 0.98, 3.9, 5.6, 6.8], "optB88-vdW": [0.35, 1.09, 2.8, 4.6, 5.9], "RPBE": [0.37, 1.1, 2.7, 4.5, 5.9], "bonds_at_the_saddle": "C–H 1.61 Å", "log10_prefactor": 14.2}, {"step": "CH* + C* → CHC*", "times": "1/20", "rev-vdW-DF2": [0.45, 1.33, -1.1, 1.3, 3.1], "r²SCAN+rVV10": [0.57, 1.42, -2.1, 0.5, 2.4], "optB88-vdW": [0.45, 1.31, -1.0, 1.5, 3.2], "RPBE": [0.42, 1.3, -0.8, 1.6, 3.3], "bonds_at_the_saddle": "C–C 2.29 Å", "log10_prefactor": 13.0}, {"step": "CHC* + C* → CCHC*", "times": "1/20", "rev-vdW-DF2": [0.02, 1.15, 0.9, 3.1, 4.6], "r²SCAN+rVV10": [0.18, 1.31, -0.7, 1.7, 3.4], "optB88-vdW": [-0.04, 1.09, 1.6, 3.6, 5.0], "RPBE": [-0.07, 1.11, 1.4, 3.4, 4.9], "bonds_at_the_saddle": "C–C 2.15 Å", "log10_prefactor": 13.2}, {"step": "OH* → H* + O*", "times": "2", "rev-vdW-DF2": [-0.29, 1.0, 4.3, 5.8, 6.9], "r²SCAN+rVV10": [-0.29, 1.11, 3.1, 4.8, 6.1], "optB88-vdW": [-0.25, 1.05, 3.8, 5.4, 6.6], "RPBE": [-0.3, 0.97, 4.6, 6.1, 7.1], "bonds_at_the_saddle": "O–H 1.36 Å", "log10_prefactor": 14.6}, {"step": "CCHC* + H* → CHCHC*", "times": "7/8", "rev-vdW-DF2": [-0.23, 0.52, 7.6, 8.6, 9.3], "r²SCAN+rVV10": [-0.19, 0.57, 7.2, 8.2, 9.0], "optB88-vdW": [-0.32, 0.52, 7.6, 8.6, 9.3], "RPBE": [-0.29, 0.52, 7.6, 8.6, 9.3], "bonds_at_the_saddle": "C–H 1.63 Å", "log10_prefactor": 13.2}, {"step": "CHCHC* + C* → CCHCHC*", "times": "7/8", "rev-vdW-DF2": [-0.54, 0.99, 2.3, 4.2, 5.5], "r²SCAN+rVV10": [-0.39, 1.15, 0.7, 2.8, 4.3], "optB88-vdW": [-0.56, 1.0, 2.2, 4.1, 5.4], "RPBE": [-0.59, 0.99, 2.4, 4.2, 5.5], "bonds_at_the_saddle": "C–C 2.08 Å", "log10_prefactor": 12.9}, {"step": "CCHCHC* + CH* → CHCCHCHC*", "times": "7/8", "rev-vdW-DF2": [0.42, 1.25, -0.3, 2.0, 3.7], "r²SCAN+rVV10": [0.61, 1.41, -2.0, 0.6, 2.5], "optB88-vdW": [0.27, 1.16, 0.6, 2.8, 4.4], "RPBE": [0.22, 1.1, 1.2, 3.3, 4.8], "bonds_at_the_saddle": "C–C 2.35 Å", "log10_prefactor": 13.0}, {"step": "CHCCHCHC* + C* → CCHCHCCHC*", "times": "1/20", "rev-vdW-DF2": [-0.24, 1.1, 1.0, 3.1, 4.5], "r²SCAN+rVV10": [-0.23, 1.2, -0.1, 2.2, 3.8], "optB88-vdW": [-0.16, 1.07, 1.3, 3.3, 4.7], "RPBE": [-0.08, 1.08, 1.2, 3.2, 4.7], "bonds_at_the_saddle": "C–C 2.15 Å", "log10_prefactor": 12.7}, {"step": "CCHCHCCHC* + C* → CCHCHC(C)CHC*", "times": "1/20", "rev-vdW-DF2": [-0.17, 1.01, 2.2, 4.1, 5.4], "r²SCAN+rVV10": [0.02, 1.21, 0.1, 2.4, 4.0], "optB88-vdW": [-0.27, 0.92, 3.2, 4.9, 6.2], "RPBE": [-0.36, 0.86, 3.8, 5.4, 6.6], "bonds_at_the_saddle": "C–C 2.33 Å", "log10_prefactor": 13.0}]}]}, "competing_reactions": {"fastest_steps_of_each_reactant_and_ligand": {"Rh(EtCp)(CO)2*": [{"step": "Rh(EtCp)(CO)2* → Rh(EtCp)(CO)* + CO*", "values": "as above"}, {"step": "Rh(EtCp)(CO)2* → Rh(CO)2* + (EtCp)*", "note": "Its top is the highest of several saddles.", "rev-vdW-DF2": [-0.74, 0.33, 10.4, 10.8, 11.1], "r²SCAN+rVV10": [-0.96, 0.23, 11.5, 11.7, 11.9], "optB88-vdW": [-0.57, 0.37, 10.0, 10.5, 10.9], "RPBE": [-0.05, 0.88, 4.6, 6.0, 7.0], "bonds_at_the_saddle": "Rh–C 2.94 Å", "log10_prefactor": 13.7}, {"step": "Rh(EtCp)(CO)2* → Rh(cyclo[C(CHCH3)CHCHCHCH])(CO)2* + H*", "rev-vdW-DF2": [-0.81, 0.53, 8.9, 9.6, 10.1], "r²SCAN+rVV10": [-1.08, 0.5, 9.3, 9.9, 10.4], "optB88-vdW": [-0.56, 0.62, 8.0, 8.9, 9.5], "RPBE": [0.07, 0.83, 5.7, 7.0, 7.9], "bonds_at_the_saddle": "C–H 1.57 Å", "log10_prefactor": 14.3}, {"step": "Rh(EtCp)(CO)2* → Rh(EtCp)(CO)2(g)", "rev-vdW-DF2": [3.37, 3.37, -16.7, -10.5, -6.2], "r²SCAN+rVV10": [3.89, 3.89, -22.2, -15.1, -10.1], "optB88-vdW": [3.41, 3.41, -17.1, -10.9, -6.5], "RPBE": [1.35, 1.35, 4.8, 7.2, 8.9], "log10_prefactor": 19.1}], "CH3OH*": [{"step": "CH3OH* → CH3OH(g)", "rev-vdW-DF2": [0.66, 0.66, 9.6, 10.7, 11.4], "r²SCAN+rVV10": [0.82, 0.82, 7.9, 9.2, 10.1], "optB88-vdW": [0.7, 0.7, 9.2, 10.3, 11.1], "RPBE": [0.03, 0.03, 13.0, 13.1, 13.1], "log10_prefactor": 16.5}, {"step": "CH3OH* → CH2OH* + H*", "values": "as above"}, {"step": "CH3OH* → CH3O* + H*", "rev-vdW-DF2": [-0.2, 0.81, 6.1, 7.2, 8.0], "r²SCAN+rVV10": [-0.3, 0.86, 5.6, 6.8, 7.7], "optB88-vdW": [-0.15, 0.85, 5.7, 6.9, 7.8], "RPBE": [0.04, 0.93, 4.8, 6.1, 7.1], "bonds_at_the_saddle": "O–H 1.56 Å", "log10_prefactor": 14.3}], "(EtCp)*": [{"step": "(EtCp)* → cyclo[C(CHCH3)CHCHCHCH]* + H*", "rev-vdW-DF2": [-0.46, 0.34, 10.3, 10.8, 11.2], "r²SCAN+rVV10": [-0.56, 0.31, 10.7, 11.1, 11.4], "optB88-vdW": [-0.39, 0.43, 9.4, 10.1, 10.5], "RPBE": [-0.27, 0.48, 8.9, 9.7, 10.2], "bonds_at_the_saddle": "C–H 1.42 Å", "log10_prefactor": 13.8}], "CO*": [{"step": "CO* → CO(g)", "rev-vdW-DF2": [2.1, 2.1, -5.7, -1.9, 0.7], "r²SCAN+rVV10": [2.3, 2.3, -7.8, -3.7, -0.8], "optB88-vdW": [2.0, 2.0, -4.6, -1.0, 1.5], "RPBE": [1.58, 1.58, -0.2, 2.7, 4.6], "log10_prefactor": 16.6}, {"step": "CO* → C* + O*", "rev-vdW-DF2": [0.96, 2.8, -16.9, -11.8, -8.2], "r²SCAN+rVV10": [0.79, 2.83, -17.2, -12.1, -8.4], "optB88-vdW": [1.0, 2.84, -17.4, -12.2, -8.5], "RPBE": [1.24, 3.04, -19.5, -13.9, -10.0], "bonds_at_the_saddle": "C–O 1.86 Å", "log10_prefactor": 12.8}]}, "the_precursor_alone": {"about": "One dose and purge of the precursor on the clean face at 400 °C, in rev-vdW-DF2's simulation.", "gases_given_off_less_taken_up_per_nm2": {"H2(g)": 9.5, "CO(g)": 9.3, "Rh(EtCp)(CO)2(g)": -4.7, "cyclo[C(CHCH3)CHCHCHCH](g)": 1.8}, "left_on_each_nm2": {"CCHCHC(C)CHC*": 2.9}, "one_of_its_routes": "Rh(EtCp)(CO)2(g) → Rh(s) + cyclo[C(CHCH3)CHCHCHCH](g) + 2 CO(g) + 1/2 H2(g)", "steps": [{"step": "Rh(EtCp)(CO)2(g) → Rh(EtCp)(CO)2*", "values": "as above"}, {"step": "Rh(EtCp)(CO)2* → Rh(EtCp)(CO)* + CO*", "values": "as above"}, {"step": "Rh(EtCp)(CO)* → Rh(EtCp)* + CO*", "values": "as above"}, {"step": "Rh(EtCp)* → Rh(cyclo[C(CHCH3)CHCHCHCH])* + H*", "rev-vdW-DF2": [-0.28, 0.82, 5.4, 6.6, 7.5], "r²SCAN+rVV10": [-0.47, 0.79, 5.7, 6.9, 7.7], "optB88-vdW": [-0.08, 0.92, 4.3, 5.7, 6.8], "RPBE": [0.58, 1.18, 1.5, 3.4, 4.8], "bonds_at_the_saddle": "C–H 1.57 Å", "log10_prefactor": 13.8}, {"step": "Rh(cyclo[C(CHCH3)CHCHCHCH])* → Rh* + cyclo[C(CHCH3)CHCHCHCH]*", "rev-vdW-DF2": [-0.01, 0.33, 9.3, 9.9, 10.3], "r²SCAN+rVV10": [0.01, 0.34, 9.1, 9.8, 10.2], "optB88-vdW": [-0.06, 0.29, 9.7, 10.2, 10.6], "RPBE": [0.03, 0.44, 8.1, 8.9, 9.4], "bonds_at_the_saddle": "Rh–C 2.57 Å", "log10_prefactor": 12.7}, {"step": "cyclo[C(CHCH3)CHCHCHCH]* → cyclo[C(CHCH3)CHCHCHCH](g)", "values": "as above"}, {"step": "CO* → CO(g)", "times": "2", "values": "as above"}, {"step": "2 H* → H2*, with no saddle by assumption", "times": "1/2", "note": "Many starts of H2* fell apart as they relaxed on the learned potential PET-MAD, so the simulation lets it split and rejoin with no saddle, beside any path that has one. DFT didn't test that.", "reaction_energy_eV": {"rev-vdW-DF2": 0.57, "r²SCAN+rVV10": 0.62, "optB88-vdW": 0.53, "RPBE": 0.53}}, {"step": "H2* → H2(g)", "times": "1/2", "rev-vdW-DF2": [0.47, 0.47, 9.4, 10.2, 10.7], "r²SCAN+rVV10": [0.65, 0.65, 7.4, 8.6, 9.3], "optB88-vdW": [0.39, 0.39, 10.3, 10.9, 11.3], "RPBE": [0.22, 0.22, 12.0, 12.3, 12.6], "log10_prefactor": 14.3}, {"step": "Rh* → Rh(s)", "values": "as above"}]}, "by_thermodynamics": {"about": "Each reactant's most favourable overall reaction by itself or with the film, whatever its rate, among the calculated solids and this network's gases, by rev-vdW-DF2's free energy at 300 °C.", "Rh(EtCp)(CO)2": {"reaction": "Rh(EtCp)(CO)2(g) → Rh(s) + 23/4 C(s) + CO2(g) + 9/4 CH4(g)", "electronic energy, and free energy at 200, 300 and 400 °C with each gas at 1 bar, in eV": {"rev-vdW-DF2": [-3.59, -4.76, -4.98, -5.18], "r²SCAN+rVV10": [-3.7, -4.86, -5.08, -5.29], "optB88-vdW": [-3.64, -4.8, -5.02, -5.23], "RPBE": [-2.69, -3.86, -4.08, -4.28]}, "agreement": "The functionals agree on the sign at 300 °C, where they differ by up to 1.00 eV, or 21% of its mean size."}, "CH3OH": {"reaction": "CH3OH(g) → 1/4 CO2(g) + 3/4 CH4(g) + 1/2 H2O(g)", "electronic energy, and free energy at 200, 300 and 400 °C with each gas at 1 bar, in eV": {"rev-vdW-DF2": [-0.68, -0.99, -1.04, -1.09], "r²SCAN+rVV10": [-0.7, -1.01, -1.06, -1.11], "optB88-vdW": [-0.68, -0.99, -1.04, -1.1], "RPBE": [-0.78, -1.09, -1.15, -1.2]}, "agreement": "The functionals agree on the sign at 300 °C, where they differ by up to 0.11 eV, or 10% of its mean size."}}, "decomposition_in_the_gas": {"method": "Single points in Gaussian bases in our DFT code, on PBE0-D3(BJ) structures, for the single steps that a search with the learned potential OrbMol-v2 found likeliest. Saddles have transition-state theory's rates, and bonds that break without one a ceiling, from rejoining at every collision. The rates are for 10 Pa of the vapour in 100 Pa of N2, and are forward ones alone, so less is lost where the products rejoin. Surfaces, chains and routes of several steps aren't counted, and can be far faster. Against 5 measured rates of silanes' and aluminium alkyls' eliminations at high pressure, the rates were off by a mean factor of 18.1 in ωB97M-V, 19.8 in PBE0-D3(BJ) and 86.0 in r²SCAN-D4. As free-energy barriers, in ωB97M-V, 8 differences between them of over 0.2 eV (0.68 on average) were 29% off, and 100% had the right sign. So ωB97M-V missed our pass mark (tenfold, with differences under 50% off and 85% right in sign). No transition metal's rate was checked, nor the slowing at low pressure. These rates aren't in the simulation.", "Rh(EtCp)(CO)2": {"fastest_at_400_°C": "Rh(EtCp)(CO)2 → Rh(EtCp)(CO) + CO", "log10 of a ceiling on the calculated channels' forward rate per second at 200, 300 and 400 °C": {"ωB97M-V": [-4.7, -0.7, 2.1], "PBE0-D3(BJ)": [-7.9, -3.3, -0.1], "r²SCAN-D4": [-9.3, -4.5, -1.1], "ωB97M(2)": [-7.3, -2.9, 0.3], "CCSD(T)": [-6.4, -2.1, 0.9]}}, "CH3OH": {"fastest_at_400_°C": "CH3OH → CH3 + OH", "log10 of a ceiling on the calculated channels' forward rate per second at 200, 300 and 400 °C": {"ωB97M-V": [-27.2, -20.1, -15.0], "PBE0-D3(BJ)": [-26.3, -19.3, -14.4], "r²SCAN-D4": [-24.5, -17.9, -13.2], "ωB97M(2)": [-27.5, -20.3, -15.2], "CCSD(T)": [-26.8, -19.7, -14.8]}}}}, "simulated_growth": {"about": "Simulated every 25 °C. Growth is the metal's atoms a nm² in the last cycle, and counts from 0.15. It's unlimited, as in chemical vapour deposition, if it's over 30 or if a dose of the precursor by itself still deposits over a quarter as much after 200 to 1,900 s of it, on the shared steps, which lack any traps or routes that this cycle's add. That deposit may then still be changing, by tenfold or more. What one reactant deposits otherwise is named at about that share, and etching is a net loss of the metal. Such rates assume an endless supply of gas. Self-limited growth needn't be saturated, since the cycle may clear the residues that stop a reactant by itself. A window is where growth is self-limited, the metal's share of the deposit is within 9 at.% of the film's, the precursor doesn't go on depositing with its residues, and no foreign solid is named. One is named only if it's favoured at the end of every dose (in unlimited growth, of the precursor's), among the elements and the incomplete set of compounds, nearly all binary, that were calculated. The face also has to hold over one atom a nm² of each of its foreign elements, even if only in whole ligands, so a solid may be favoured within a window too. Of several, the one that gains most for each of its atoms is named, though another may be more stable. Wherever growth passed those tests as self-limited, up to five cycles were also run with the precursor's dose 100 times as long, and likewise with that of any co-reactant with Al or Zn. The precursor's part of a deposit is its metal, and that co-reactant's is all the rest. Unless that part was then under 4.5 atoms a nm², or under 7.5 times the usual growth, whole runs followed with the dose 10 and 100 times as long, and one that swings gives its mean. A rise from one length to the next is steep if each usual dose's length adds over 0.15 atoms a nm², and over a quarter of the usual growth. Growth doesn't count as self-limited where that part passes 45 atoms a nm² (80 for the precursor on a metal, with a co-reactant of Si or B, or with one of Al or Zn where the precursor alone deposits under 0.15) with or after a steep rise, even if it then levels off. Where the hundredfold dose gave under 45, but over 13.5 and over 22.5 times the usual growth, a dose 1,000 times as long was run too, which counts only if its own rise is steep. All those runs start from the clean face, which a longer dose can poison sooner, so a rise can be missed. The amounts are given up to 400 °C, and not for the further runs. All four functionals put every checked deposition from a halide, a carbonyl or RuO4 too far uphill, by about half of its enthalpy's mean size, so a lack of growth, or etching, may be false even where they agree.", "doubt": "The precursor's carbon has no sink in the model's main runs, so any that stays shuts the face, and limits the growth by assumption. A lack of deposition by the precursor alone, or a window's upper end, is therefore no sign that it's stable. In the other limit, if its carbon can also become graphite with no barrier, which may be too easy, the precursor alone first goes on depositing at 325 °C in rev-vdW-DF2. Only bare C atoms and chains become graphite, so any other fragments can jam the face, and delay that by over 100 K. Growth counts as self-limited at 125 °C in RPBE, though it's unlimited at a lower temperature. Only thresholds tell the two apart, so it may still rise in step with the dose.", "rev-vdW-DF2": {"°C": [100, 150, 200, 250, 300, 350, 400], "Rh in a cycle": [0, 0, 0, 0.0072, 0.013, 0.016, 0.037], "Rh from the precursor alone, with no sink for its carbon": [0, 0, 0, 0.0074, 0.013, 0.021, 0.024], "Rh from the precursor alone, if its residues can form solids, and its carbon graphite, with no barrier": [0, 0, 0, 12, 17], "still_changing_in_the_last_cycle": "400 to 425 °C", "C left in broken ligands by its first dose": [15, 20, 20, 20, 20, 20, 20], "at_400_°C_where_the_cycles_give_no_growth": {"left_on_each_nm2": {"CCHCHC(C)CHC*": 2.8, "CCHCHC*": 0.14}, "most_limiting_step": "Rh(EtCp)(CO)2* → Rh(cyclo[C(CHCH3)CHCHCHCH])(CO)2* + H*, in the dose and purge of Rh(EtCp)(CO)2. Its barrier on the bare face is 0.53 eV. Made ten times faster both ways, it raises the growth a few cycles later from 0.037 to 0.21, the most of 18 tried that pile up no residue. Over the last 20 of 200 more cycles the mean growth is 0.053 with that haste, and 0.023 without."}}, "r²SCAN+rVV10": {"°C": [100, 150, 200, 250, 300, 350, 400], "Rh in a cycle": [0, 0, 0, 0, 0, 0, 0], "Rh from the precursor alone, with no sink for its carbon": [0.0077, 0, 0, 0, 0, 0, 0], "Rh from the precursor alone, if its residues can form solids, and its carbon graphite, with no barrier": [0.0077, 0, 0, 0, 0.022, 0.068, 7.9], "C left in broken ligands by its first dose": [14, 19, 21, 21, 21, 21, 21], "at_400_°C_where_the_cycles_give_no_growth": {"left_on_each_nm2": {"CCHCHC(C)CHC*": 2.9, "CCHCHC*": 0.11}, "most_limiting_step": "Rh(EtCp)(CO)2* → Rh(cyclo[C(CHCH3)CHCHCHCH])(CO)2* + H*, in the dose and purge of Rh(EtCp)(CO)2. Its barrier on the bare face is 0.50 eV. Made ten times faster both ways, it raises the growth a few cycles later from 1.7e-08 to 1.5e-07, the most of 34 tried that pile up no residue. Over the last 20 of 200 more cycles the mean growth is 1.6e-06 with that haste, and 1.7e-07 without."}}, "optB88-vdW": {"outcomes": {"50 to 300 °C": "no growth of Rh, with solid C favoured", "325 °C": "self-limited growth, with solid C favoured", "350 to 650 °C": "unlimited growth, with solid C favoured"}, "°C": [100, 150, 200, 250, 300, 350, 400], "Rh in a cycle": [0.0067, 0.011, 0.038, 0.093, 0.14, 0.2, 0.53], "Rh from the precursor alone, with no sink for its carbon": [0.011, 0.011, 0.029, 0.028, 0.033, 0.053, 0.37], "Rh from the precursor alone, if its residues can form solids, and its carbon graphite, with no barrier": [0.011, 0.011, 0.27, 0.61, 110, 130], "atoms a nm² in a cycle with longer doses of Rh(EtCp)(CO)2": {"325 °C, where a longer dose's amounts are still changing": {"times as long": [1, 10, 100], "Rh": [0.16, 0.37, 1.0]}}, "still_changing_in_the_last_cycle": "225 to 400 °C", "earlier_cycles_that_did_grow_where_the_last_doesn't,_if_ten_or_more": {"225 °C": 30, "250 °C": 51, "275 °C": 64, "300 °C": 88}, "C left in broken ligands by its first dose": [15, 20, 20, 20, 20, 20, 20], "at_300_°C_where_the_cycles_give_no_growth": {"left_on_each_nm2": {"CCHCHC(C)CHC*": 2.9}, "most_limiting_step": "Rh(EtCp)(CO)2* → Rh(EtCp)(CO)* + CO*, in the dose and purge of Rh(EtCp)(CO)2. Its barrier on the bare face is 0.04 eV. Made ten times faster both ways, it raises the growth a few cycles later from 0.14 to 1.1, the most of 11 tried that pile up no residue. Over the last 20 of 200 more cycles the mean growth is 0.19 with that haste, and 0.068 without."}}, "RPBE": {"outcomes": {"50 °C": "no growth of Rh, with solid C favoured", "75 to 100 °C": "unlimited growth, with solid C favoured", "125 °C": "self-limited growth, with solid C favoured", "150 to 650 °C": "unlimited growth, with solid C favoured"}, "°C": [100, 150, 200, 250, 300, 350, 400], "Rh in a cycle": [2.5, 0.6, 8.9, 46, 19, 32, 72], "Rh from the precursor alone, with no sink for its carbon": [1.1, 0.35, 7.7, 10, 9.5, 28, 70], "Rh from the precursor alone, if its residues can form solids, and its carbon graphite, with no barrier": [1.1, 0.47, 120, 1800, 3800, 13000], "atoms a nm² in a cycle with longer doses of Rh(EtCp)(CO)2": {"125 °C, where a longer dose's amounts are still changing": {"times as long": [1, 10, 100], "Rh": [4.7, 0.56, 3.6]}}, "still_changing_in_the_last_cycle": "100 to 325 °C", "C left in broken ligands by its first dose": [0.42, 4.9, 16, 16, 16, 17, 15], "at_50_°C_where_the_cycles_give_no_growth": {"left_on_each_nm2": {"CO*": 6.0, "cyclo[C(CHC)CHCHCHCH]*": 0.55}, "most_limiting_step": "CO* → CO(g), in the dose and purge of Rh(EtCp)(CO)2. Its barrier on the bare face is 1.58 eV. Made ten times faster both ways, it raises the growth a few cycles later from 0.032 to 0.18, the most of 7 tried that pile up no residue. Over the last 20 of 200 more cycles the mean growth is 0.14 with that haste, and 0.032 without."}}, "rev-vdW-DF2, if every adsorbate crowds every other": {"50 to 300 °C": "no growth of Rh, with solid C favoured", "325 to 350 °C": "self-limited growth, with solid C favoured", "375 to 650 °C": "unlimited growth, with solid C favoured"}}, "one_simulated_cycle": {"about": "Cycle 100 of rev-vdW-DF2's simulation at 400 °C, on each nm². Only the largest amounts are given.", "doses": [{"dose": "Rh(EtCp)(CO)2", "gases_given_off_less_taken_up": {"CO(g)": 0.074, "Rh(EtCp)(CO)2(g)": -0.037, "cyclo[C(CHCH3)CHCHCHCH](g)": 0.037, "H2(g)": 0.019}, "left_after_its_purge": {"CCHCHC(C)CHC*": 2.8, "CCHCHC*": 0.14}}, {"dose": "CH3OH", "gases_given_off_less_taken_up": {"H2(g)": 0.011, "CH3OH(g)": -0.0065}, "left_after_its_purge": {"CCHCHC(C)CHC*": 2.8, "CCHCHC*": 0.14}}]}, "simulated_window_up_to_400_°C": {"rev-vdW-DF2": "none", "r²SCAN+rVV10": "none", "optB88-vdW": "none", "RPBE": "none", "agreement": "No functional has one.", "rev-vdW-DF2, if every adsorbate crowds every other": "none", "self-limited growth, without the window's other conditions": {"rev-vdW-DF2": "none", "r²SCAN+rVV10": "none", "optB88-vdW": "325 °C", "RPBE": "125 °C"}}}